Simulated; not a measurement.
{"formula": "Ba2Pt2Zn", "space_group": "Immm", "property": "orbital make-up of the electronic states", "method": {"name": "r²SCAN, with Löwdin's projections of the states", "program": "our DFT code", "known_error": "In our tests on 61 crystals, our DFT code and VASP agreed within 0.05 eV on a centre and 1 point on a share nine times in ten, but another choice of orbitals often changes a share by 10 to 60% of itself, and typically moves a centre by 0.1 eV, or by 0.3 for an early metal's d and 0.7 for a metal's p."}, "notes": ["Our DFT code projects the states on free atoms' orbitals, made orthogonal by Löwdin's method, and our own script averages over energy, so counts and shares are approximate.", "A shell's centre is the mean energy of the middle 80% of its filled states, over all its element's atoms, and its marks are the means around their 10% and 90% points. Its count includes its share of the bonds, so a formally empty shell has one too.", "In our tests against measurement (in arXiv:1505.05245 and arXiv:2007.11150), r²SCAN put the d states of Zn and Cd 1.6 to 3.2 eV too high.", "Energies are from the Fermi level, and states are counted down to −12 eV, or −17 for Ba 5p and Zn 3d. A shell may have gaps between its marks, so its centre is a mean and needn't be a level. Weight in a distant band can pull a mark far out, and the centre too.", "Densities of states are of both spins, and are converged to about 5%, except beside narrow peaks and in dips. Those at the Fermi level are averaged over about 0.1 eV, so beside a steep edge they take in its tail.", "The rest of the states lies in shells that aren't named, such as most elements' outer s, or in no orbital, as between the atoms. Most metals' empty p shells aren't projected on, so their neighbours' counts and shares take in part of that weight.", "The empty d shell of Ba is projected on for the shares, and not for the counts.", "The d shell of Ba is wide enough to take in part of the neighbours' states, so its weight at the Fermi level can be too high.", "These states are calculated without spin–orbit coupling, which would split Ba 5p and Pt 5d."], "values": {"filled_shells": {"Ba 5p": {"electrons_per_atom": 6.0, "centre_eV": -13.99, "lower_mark_eV": -14.5, "upper_mark_eV": -13.5}, "Pt 5d": {"electrons_per_atom": 9.4, "centre_eV": -3.03, "lower_mark_eV": -4.2, "upper_mark_eV": -1.9}, "Zn 3d": {"electrons_per_atom": 10.0, "centre_eV": -7.47, "lower_mark_eV": -7.6, "upper_mark_eV": -7.3}}, "states_at_the_fermi_level_per_eV_per_atom": 0.59, "mean_states_per_eV_per_atom_in_ranges_from_the_fermi_level": {"−1.5 to 0 eV": 0.33, "−0.3 to 0 eV": 0.47, "0 to 0.3 eV": 0.64, "0 to 1.5 eV": 0.69}, "shares_at_the_fermi_level_percent": {"Ba 5d": 49, "Pt 5d": 13, "the rest": 38}, "states_at_the_fermi_level_per_eV_per_atom_of_its_element": {"Ba 5d": 0.72, "Pt 5d": 0.19, "Zn 3d": 0.009}}, "structure": {"cell": {"a": 4.512, "b": 5.867, "c": 9.829}, "sites": [["Ba", "4i", 0, 0, 0.3117], ["Pt", "4g", 0, 0.2362, 0], ["Zn", "2b", 0, 0.5, 0.5]], "relaxed_in": "r²SCAN", "starting_structure": "a calculated one from the Alexandria database"}, "ground_state": {"method": "r²SCAN", "program": "our DFT code", "energy_above_hull_meV_per_atom": 62, "magnetic_order": "none"}, "notes_on_the_results": {"notes": ["Within 1.5 eV of the Fermi level the density of states, per eV and atom and averaged over about 0.1 eV, is highest (0.80) at +0.70 eV. Within 1.5 eV of the Fermi level it is lowest (0.22) at −0.90 eV."]}, "run_times": {"this_property": ["Our DFT code, r²SCAN single point with density of states, 2 runs (5 atoms, 9×9×9 k-mesh, 16×16×16 k-mesh for the density of states): 30 to 37 s each on 16 vCPUs (Intel Xeon).", "Of these, the runs added for the analysis of the shells (methods run: r²SCAN) used 8.0 vCPU-minutes.", "Of these, the runs added for the analysis of the Fermi level (methods run: r²SCAN) used 9.9 vCPU-minutes.", "A calculation may also rest on runs that weren't added for it."]}}